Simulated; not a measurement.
{"formula": "Cs3Ta2OCl10", "space_group": "I4/mmm", "property": "orbital make-up of the electronic states", "method": {"name": "r²SCAN+rVV10, with Löwdin's projections of the states", "program": "our DFT code", "known_error": "In our tests on 61 crystals, our DFT code and VASP agreed within 0.05 eV on a centre and 1 point on a share nine times in ten, but another choice of orbitals often changes a share by 10 to 60% of itself, and typically moves a centre by 0.1 eV, or by 0.3 for an early metal's d and 0.7 for a metal's p."}, "notes": ["Our DFT code projects the states on free atoms' orbitals, made orthogonal by Löwdin's method, and our own script averages over energy, so counts and shares are approximate.", "A shell's centre is the mean energy of the middle 80% of its filled states, over all its element's atoms, and its marks are the means around their 10% and 90% points. Its count includes its share of the bonds, so a formally empty shell has one too.", "What a shell has below the lowest energy that is counted, as in the 2s bands of N, O and F, is left out, so its count can be short.", "Energies are from the valence-band top, and states are counted down to −12 eV, or −17 for Cs 5p. A shell may have gaps between its marks, so its centre is a mean and needn't be a level. Weight in a distant band can pull a mark far out, and the centre too.", "The shares of the highest filled and the lowest empty state are means over any states that are degenerate with them. Those within 0.3 eV can differ, since a flatter band nearby can outweigh that state.", "The rest of the states lies in shells that aren't named, such as most elements' outer s, or in no orbital, as between the atoms. Most metals' empty p shells aren't projected on, so their neighbours' counts and shares take in part of that weight.", "The empty d shell of Cs isn't projected on, so the other atoms' shares take in part of that weight.", "These states are calculated without spin–orbit coupling, which would split Cs 5p and Ta 5d.", "The remaining notes are on the crystal's structure and ground state.", "r²SCAN+rVV10 can choose the wrong magnetic order, or give one to a crystal that really has none."], "caution": "The crystal's structure or ground state is in some doubt; see the notes after the results.", "structure": {"cell": {"a": 7.372, "c": 17.832}, "sites": [["Cs", "2a", 0, 0, 0], ["Cs", "4d", 0, 0.5, 0.25], ["Ta", "4e", 0, 0, 0.3944], ["O", "2b", 0, 0, 0.5], ["Cl", "4e", 0, 0, 0.2549], ["Cl", "16m", 0.2296, 0.2296, 0.3886]], "relaxed_in": "r²SCAN+rVV10", "starting_structure": "a calculated one, made by putting other elements into a structure from the Materials Project or the Crystallography Open Database and relaxing it with the learned potential PET-OMat"}, "values": {"filled_shells": {"Cs 5p": {"electrons_per_atom": 6.0, "centre_eV": -8.84, "lower_mark_eV": -9.0, "upper_mark_eV": -8.3}, "Ta 5d": {"electrons_per_atom": 2.8, "centre_eV": -5.51, "lower_mark_eV": -7.1, "upper_mark_eV": -1.1}, "O 2p": {"electrons_per_atom": 4.7, "centre_eV": -6.24, "lower_mark_eV": -8.0, "upper_mark_eV": -3.9}, "Cl 3p": {"electrons_per_atom": 5.5, "centre_eV": -4.46, "lower_mark_eV": -6.1, "upper_mark_eV": -3.4}}, "shares_within_0.3_eV_of_the_valence_band_top_percent": {"Ta 5d": 76, "Cl 3p": 20, "the rest": 3}, "shares_within_0.3_eV_of_the_conduction_band_bottom_percent": {"Ta 5d": 75, "Cl 3p": 20, "the rest": 5}, "shares_of_the_highest_filled_state_percent": {"Ta 5d": 76, "Cl 3p": 22, "the rest": 2}, "shares_of_the_lowest_empty_state_percent": {"Ta 5d": 72, "Cl 3p": 17, "the rest": 11}, "other_spins_edge_below_the_valence_band_top_eV": 3.18, "other_spins_edge_above_the_conduction_band_bottom_eV": 0.21, "top_and_bottom_have_opposite_spins": false}, "ground_state": {"method": "r²SCAN+rVV10", "program": "our DFT code", "energy_above_hull_meV_per_atom": 1, "magnetic_order": "ferromagnetic", "kind_of_order_is_decided_in_this_method": false}, "notes_on_the_results": {"notes": ["The highest energy at which Cs 5p holds most of the states is −8.65 eV, and the next band begins 0.60 eV above that.", "The remaining notes are on the crystal's structure and ground state.", "The magnetic order is undecided, since the lowest states are too close to rank with confidence.", "In r²SCAN+rVV10, a gap as narrow as this crystal's is often half the real one, or less."]}, "run_times": {"this_property": ["Our DFT code, r²SCAN+rVV10 single point with density of states (16 atoms, 5×5×5 k-mesh, 8×8×8 k-mesh for the density of states, spin-polarised): 44 s on 16 vCPUs (AMD EPYC)."]}}